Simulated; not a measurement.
{"formula": "Ba2GaSn6", "space_group": "Fm-3m", "property": "Mössbauer parameters", "of": {"nucleus": "119Sn"}, "method": {"name": "r²SCAN", "program": "dft", "known_error": "In our tests its isomer shifts missed 27 measured ones by 0.12 mm/s on average, and its splittings were typically a quarter off, and too large for tin(II)."}, "notes": ["The parameters are for atoms at rest. Velocities are for the γ ray of 23.87 keV. The splitting has the sign of eQVzz, for the excited level's tabulated quadrupole moment Q of −132 mb (Stone, IAEA, INDC(NDS)-0833, 2021).", "The isomer shift is against CaSnO₃ or SnO₂, from the density at the nucleus by a straight line that is fitted to the measured shifts of 27 sites. How well it ranks similar crystals hasn't been tested.", "Spin–orbit coupling is left out, which can move the gradients at and beside Sn. In our tests it moved some heavy elements' by next to nothing, and Bi's in Bi₂Se₃ by over half.", "The remaining notes are on the crystal's structure and ground state.", "r²SCAN puts grey tin, the reference for Sn, about 0.1 eV per atom too far below white tin, the metal (against the real difference in Mehl et al., arXiv:2010.07168). So a metal's formation energy can be about 0.1 eV too high for each Sn atom, as our fit to measured intermetallics also finds, with a wide scatter. That changes its energy above the hull only where elemental Sn is a competing phase."], "values": {"sites": {"Sn": {"isomer_shift_mm_per_s": 2.47, "quadrupole_splitting_mm_per_s": -0.27, "Vzz_1e21_V_per_m2": 3.29, "asymmetry": 0, "Vzz_axis": "along ⟨100⟩ (towards a neighbouring Ga)"}}}, "structure": {"cell": {"a": 10.397}, "sites": [["Ba", "8c", 0.25, 0.25, 0.25], ["Ga", "4a", 0, 0, 0], ["Sn", "24e", 0.2872, 0, 0]], "relaxed_in": "r²SCAN", "starting_structure": "a calculated one from the Alexandria database"}, "ground_state": {"method": "r²SCAN", "program": "dft", "energy_above_hull_meV_per_atom": 125, "magnetic_order": "none"}, "notes_on_the_results": {"notes": ["By Löwdin's projections, Sn's valence shell holds 1.49 s and 2.48 p electrons, of which the p orbital along the axis of Vzz holds 0.79 electrons, and the two across it 0.85 each on average. These counts move charge from anions to cations, so they compare only between sites with like neighbours, and to about 0.03 electron. In our tests an imbalance of under 0.2 electron followed the gradient poorly. In a few test crystals an s electron was worth about +3.6 mm/s of shift, and a p electron −0.4."]}, "run_times": {"this_property": ["r²SCAN single point with electric field gradients, 2 runs (9 atoms): 20 s (9×9×9 k-mesh) and 28 s (11×11×11 k-mesh) on 4 vCPUs (AMD EPYC).", "r²SCAN single point (9 atoms, 7×7×7 k-mesh): 10 s on 4 vCPUs (AMD EPYC).", "Together these used 3.9 vCPU-minutes."]}}